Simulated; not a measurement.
{"formula": "Ga2S3", "space_group": "P6_122", "property": "band gap", "method": {"name": "HSE06, without phonons or spin–orbit coupling, but for the values that name the coupling", "program": "dft", "known_error": "In our tests on 150 semiconductors to which it gave 1 to 4 eV, HSE06 missed the measured gap by 0.3 eV on average, and was up to about 1 eV too narrow in ionic ones."}, "caution": "The crystal's structure or ground state is in some doubt; see the notes after the results.", "values": {"band_gap_eV": 3.04, "gap_type": "direct", "valence_top_at": "Γ", "conduction_bottom_at": "Γ", "least_direct_gap_eV": 3.04, "band_gap_with_spin_orbit_eV": 3.04}, "measured": ["Measured on Ga2S3 (Cc): band gap 2.8 eV.", "Measured on Ga2S3 (Cc): band gap 3.2 eV.", "Measured on Ga2S3 (monoclinic, Cc): band gap 3.05 eV (single crystal, 300 K, thermoreflectance).", "Measured on Ga2S3 (α): optical gap 3.42 eV (77 K)."], "structure": {"cell": {"a": 6.423, "c": 18.436}, "sites": [["Ga", "12c", 0.0068, 0.3142, 0.0269], ["S", "6a", 0.6528, 0, 0], ["S", "12c", 0.0338, 0.3473, 0.1546]], "relaxed_in": "r²SCAN", "starting_structure": "a guess, made by putting other elements into another crystal's structure, and relaxing or resizing it with learned potentials"}, "ground_state": {"method": "r²SCAN", "program": "dft", "energy_above_hull_meV_per_atom": 29, "band_gap_eV": 2.41, "magnetic_order": "none"}, "notes_on_the_results": {"notes": ["Spin–orbit coupling doesn't change the gap in r²SCAN on this structure, and so is taken not to change HSE06's.", "The remaining notes are on the crystal's structure and ground state.", "The crystal's relaxation moved far from the starting structure.", "The crystal's relaxation began in space group P6_1 with 30 atoms in the primitive cell, and ended within 0.03 Å of the higher symmetry of space group P6_122.", "The crystal lies 29 meV per atom above another structure of this formula, a measured one (COD 8101056) in space group Cc."]}, "run_times": {"this_property": ["HSE06 single point with band energies (30 atoms, 32 k-points, bands at 2 k-points): 75 s on 32 vCPUs (AMD EPYC).", "r²SCAN+SOC single point with band energies (30 atoms, 32 k-points, with a search for the band edges over many further k-points): 1.8 min on 16 vCPUs (AMD EPYC).", "Together these used 68 vCPU-minutes.", "Of these, the runs added for a study of the band edges with spin–orbit coupling (methods run: r²SCAN+SOC) used 28 vCPU-minutes.", "A calculation may also rest on runs that weren't added for it."]}}